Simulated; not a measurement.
{"formula": "V7Cr", "space_group": "I4/mmm", "property": "orbital make-up of the electronic states", "method": {"name": "r²SCAN, with Löwdin's projections of the states", "program": "our DFT code", "known_error": "In our tests on 61 crystals, our DFT code and VASP agreed within 0.05 eV on a centre and 1 point on a share nine times in ten, but another choice of orbitals often changes a share by 10 to 60% of itself, and typically moves a centre by 0.1 eV, or by 0.3 for an early metal's d and 0.7 for a metal's p."}, "notes": ["Our DFT code projects the states on free atoms' orbitals, made orthogonal by Löwdin's method, and our own script averages over energy, so counts and shares are approximate.", "A shell's centre is the mean energy of the middle 80% of its filled states, over all its element's atoms, and its marks are the means around their 10% and 90% points. Its count includes its share of the bonds, so a formally empty shell has one too.", "Energies are from the Fermi level, and states are counted down to −17 eV. A shell may have gaps between its marks, so its centre is a mean and needn't be a level. Weight in a distant band can pull a mark far out, and the centre too.", "Densities of states are of both spins, and are converged to about 5%, except beside narrow peaks and in dips. Those at the Fermi level are averaged over about 0.1 eV, so beside a steep edge they take in its tail.", "The rest of the states lies in shells that aren't named, such as most elements' outer s, or in no orbital, as between the atoms. Most metals' empty p shells aren't projected on, so their neighbours' counts and shares take in part of that weight.", "The remaining notes are on the crystal's structure and ground state.", "r²SCAN puts the magnetic metals Cr, Fe and Co too low in energy beside many of their compounds, so one that has been made can seem unstable, most of all where that element is among its competing phases."], "caution": "The crystal's structure or ground state is in some doubt; see the notes after the results.", "structure": {"cell": {"a": 4.186, "c": 11.874}, "sites": [["V", "2a", 0, 0, 0], ["V", "4e", 0, 0, 0.2489], ["V", "8g", 0, 0.5, 0.1218], ["Cr", "2b", 0, 0, 0.5]], "relaxed_in": "r²SCAN", "starting_structure": "a calculated one from the Alexandria database"}, "values": {"filled_shells": {"V 3d": {"electrons_per_atom": 4.0, "centre_eV": -1.41, "lower_mark_eV": -3.0, "upper_mark_eV": -0.3}, "Cr 3d": {"electrons_per_atom": 5.3, "centre_eV": -1.48, "lower_mark_eV": -3.0, "upper_mark_eV": -0.4}}, "states_at_the_fermi_level_per_eV_per_atom": 1.5, "mean_states_per_eV_per_atom_in_ranges_from_the_fermi_level": {"−1.5 to 0 eV": 1.84, "−0.3 to 0 eV": 1.79, "0 to 0.3 eV": 1.26, "0 to 1.5 eV": 0.7}, "shares_at_the_fermi_level_percent": {"V 3d": 78, "Cr 3d": 10, "the rest": 13}, "states_at_the_fermi_level_per_eV_per_atom_of_its_element": {"V 3d": 1.33, "Cr 3d": 1.14}}, "ground_state": {"method": "r²SCAN", "program": "our DFT code", "energy_above_hull_meV_per_atom": 17, "magnetic_order": "antiferromagnetic", "kind_of_order_is_decided_in_this_method": false}, "notes_on_the_results": {"notes": ["Within 1.5 eV of the Fermi level the density of states, per eV and atom and averaged over about 0.1 eV, is highest (2.27) at −1.35 eV. It stays above half of that from −1.53 to +0.23 eV, which reaches beyond those 1.5 eV. Within 1.5 eV of the Fermi level it is lowest (0.46) at +0.90 eV.", "The remaining notes are on the crystal's structure and ground state.", "The magnetic order is undecided, since the lowest states are too close to rank with confidence. DFT often gives a metal weak moments that the real one lacks, so this one's may not be real."]}, "run_times": {"this_property": ["Our DFT code, r²SCAN single point with density of states, 2 runs (8 atoms, 17×17×17 k-mesh for the density of states, spin-polarised): 68 s (9×9×9 k-mesh) and 2.5 min (14×14×14 k-mesh) on 16 vCPUs (AMD EPYC)."]}}